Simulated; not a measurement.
{"formula": "KPaOS2", "space_group": "P4/mmm", "property": "refractive index and optical absorption", "method": {"name": "r²SCAN by independent particles, moved to HSE06's gap, without excitons, local fields, phonons or spin–orbit coupling", "program": "dft", "known_error": "In our tests on 54 crystals with direct gaps over 1.2 eV, it missed the refractive index measured below the gap by 3% on average, while Abbe numbers were about a quarter too high, and absorption near the edge was often only half the measured."}, "notes": ["If p, d or f levels of Pa form a band edge, spin–orbit coupling mixes them, which can shrink the spread between polarisations. r²SCAN misplaces the f levels of Pa, so the transitions from or to them are unreliable.", "The onsets share the error of HSE06's gap. In our three tests on gaps that end in an empty f level, HSE06 without spin–orbit coupling lay 0 to 1.1 eV above the measured optical gap.", "The remaining notes are on the crystal's structure and ground state.", "Few compounds of Pa have been made, so a missing competing phase is likelier than usual.", "The gap in r²SCAN is typically 20 to 30% too narrow, by our tests.", "With spin–orbit coupling a gap in r²SCAN is usually too narrow, so it needn't be nearer the real one than the gap without."], "caution": "Some of these results are doubtful; see the notes after them.", "structure": {"cell": {"a": 5.352, "c": 4.194}, "sites": [["K", "1a", 0, 0, 0], ["Pa", "1d", 0.5, 0.5, 0.5], ["O", "1c", 0.5, 0.5, 0], ["S", "2e", 0, 0.5, 0.5]], "relaxed_in": "r²SCAN", "starting_structure": "a calculated one from the Alexandria database"}, "values": {"refractive_index_at_long_wavelengths": 2.33, "electronic_permittivity": 5.43, "refractive_index_at_589_nm": 2.58, "refractive_index_at_589_nm_by_polarisation": {"across c": 2.77, "along c": 2.14}, "birefringence_at_long_wavelengths": 0.395, "birefringence_at_589_nm": 0.634, "abbe_number": null, "onset_of_direct_absorption_at_1_per_μm_eV": 2.45, "onset_above_band_gap_eV": 0.11, "onset_of_direct_absorption_at_10_per_μm_eV": 2.59, "direct_absorption_at_589_nm_per_μm": 0, "efficiency_of_an_ideal_solar_cell_0.5_μm_thick_by_direct_absorption_percent": 12.7}, "ground_state": {"method": "r²SCAN", "program": "dft", "energy_above_hull_meV_per_atom": 0, "magnetic_order": "none"}, "notes_on_the_results": {"notes": ["Every transition is moved up by 0.78 eV, which makes the least direct gap 2.45 eV, as in HSE06. The band gap in HSE06 is 2.34 eV, and without phonons nothing is absorbed between the two.", "The transition across r²SCAN's least direct gap, at A, is allowed: its Kane energy 2|p|²/m is 1.70 eV, as a mean over polarisations (2.5 across c and 0.00 along c). That is summed over the 4 transitions within about 0.03 eV of the lowest.", "Some polarisation reaches 1 per μm at 2.45 eV, and at 3.56 eV all of them do, a spread of 1.11 eV. By axis, it is first reached at 2.45 eV across c and 3.56 eV along c.", "Up to 9 eV, the mean ε₂, smoothed by 0.1 eV, has peaks of 2.7 at 2.7 eV, 6.7 at 3.8 eV, 5.0 at 4.9 eV and 7.3 at 8.1 eV.", "The mean index rises by 0.4724 from 656 to 486 nm, for an Abbe number of 3.3, which doesn't count, since the crystal absorbs at or near those wavelengths.", "Sunlight (AM1.5G) offers 8.3 mA/cm² above the band gap of 2.34 eV, of which a film 500 nm thick on a mirror, with no reflection at its front, absorbs 6.7 by direct transitions. With only the radiative loss of a perfect absorber with that gap, a film's efficiency would be 12.7%.", "Spin–orbit coupling, which is left out, narrows the least direct gap by 0.25 eV, and may move the onsets by as much."]}, "run_times": {"this_property": ["HSE06 single point with band energies (5 atoms, 108 k-points, bands at 3 k-points): 30 s on 16 vCPUs (AMD EPYC).", "r²SCAN single point with independent-particle optics (5 atoms, 128 k-points, 55 bands, k·p interpolation between the k-points): 18 s on 4 vCPUs (AMD EPYC).", "r²SCAN single point with independent-particle optics (5 atoms, 128 k-points, 1 k-point for the optics, 22 empty bands): 5 s on 4 vCPUs (AMD EPYC).", "Together these used 9.5 vCPU-minutes."]}}